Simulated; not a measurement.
{"formula": "Bi2Ti2O7", "space_group": "C2/m", "property": "point defect", "of": {"defect": "interstitial O"}, "method": {"name": "r²SCAN supercell at one k-point, searched from several starting structures in PBEsol, corrected for its size, and set against HSE06's band edges", "program": "VASP 6.6.1, with our DFT code for the band edges and the permittivity, and pydefect 0.10.1 for the correction", "known_error": "This sort of defect wasn't checked systematically, but donors' levels deeper than 0.1 eV were 0.4 eV from measured ones on average, and anion vacancies' 0.6 eV, and localised holes were up to 0.8 eV too deep; formation energies were 0.5 eV off for Schottky and Frenkel pairs, nearly all in halides, and a like calculation of neutral oxygen vacancies was 0.8 eV off."}, "notes": ["Charges from 0 to −2 were calculated, in a supercell of 66 atoms whose images lie 9.7 Å apart. There, at one mean-value k-point, away from Γ, VASP relaxed nine defect structures with PBEsol, and then, with r²SCAN, the best at each charge that the defect held. A relaxation stops, often at its first step in the second functional, once it is predicted to gain under 4 meV more in the first or 8 meV in the second, and that gain is counted. One that runs out of steps may have up to 50 meV left. The size correction (after Kumagai and Oba) uses a static permittivity of 14 to 42 by axis.", "The remaining notes are on the crystal's structure and ground state.", "With spin–orbit coupling a gap in r²SCAN is usually too narrow, so it needn't be nearer the real one than the gap without."], "caution": "Some of these results are doubtful; see the notes after them.", "structure": {"cell": {"a": 7.598, "b": 8.203, "c": 5.18, "beta": 96.2}, "sites": [["Bi", "4g", 0, 0.2845, 0], ["Ti", "4i", 0.2391, 0, 0.4594], ["O", "2c", 0, 0, 0.5], ["O", "4i", 0.3922, 0, 0.7719], ["O", "8j", 0.2254, 0.3279, 0.7408]], "relaxed_in": "r²SCAN", "starting_structure": "a calculated one from the Alexandria database"}, "values": {"host_band_gap_eV": 3.86, "stable_charges": [0, -1, -2], "further_charges_may_be_stable": true, "transition_levels": [{"charges": "0/-1", "above_valence_band_eV": 0.8, "below_conduction_band_eV": 3.06}, {"charges": "-1/-2", "above_valence_band_eV": 0.81, "below_conduction_band_eV": 3.04, "kind": "hole localised at the defect"}], "formation_energy_with_fermi_level_at_valence_band_top_eV": {"0": 1.84, "-1": 2.64, "-2": 3.45}, "formation_energy_with_fermi_level_in_mid_gap_eV": -0.41, "growth_for_these_energies": {"favours_the_defect": "most", "chemical_potentials_from_elements_at_0_K_eV": {"O": -1.1}, "in_equilibrium_with": ["the phases into which the crystal would decompose, in its place", "O₂ gas at 1000 K and 1 bar"]}, "opposite_growth": {"chemical_potentials_from_elements_at_0_K_eV": {"O": -2.25}, "in_equilibrium_with": ["the phases into which the crystal would decompose, in its place", "elemental Bi", "solid Bi₄Ti₃O₁₂ from the Materials Project", "solid Bi₂Ti₄O₁₁ from the Materials Project"], "adds_to_formation_energy_eV": 1.15}, "unpaired_electrons": {"0": 0, "-1": 1, "-2": 0}, "capture_of_a_carrier": {"charge_before": -1, "captures": "electron", "zero_phonon_line_eV": 3.05, "relaxation_energy_eV": 1.23, "mean_phonon_energy_meV": 59, "huang_rhys_factor": 20.8, "classical_barrier_to_nonradiative_capture_eV": 0.67, "emission_peak_if_radiative_eV": 1.81, "emission_width_at_300_K_eV": 0.7}}, "ground_state": {"method": "r²SCAN", "program": "our DFT code", "energy_above_hull_meV_per_atom": 47, "magnetic_order": "none"}, "notes_on_the_results": {"notes": ["Aligned by the mean electrostatic potential, HSE06's valence-band top lies 0.40 eV below r²SCAN's, and its conduction-band bottom 0.36 eV above r²SCAN's, whose gap is 3.10 eV with the supercell's settings. These values leave out spin–orbit coupling, which narrows the ground state's gap by 0.32 eV. Unless it is said below, a deep level stays put while those edges move, so its depth changes by that edge's shift.", "At the level (−1/−2) the hole is localised on a pair of O that were 2.46 Å apart. Its energy is taken from the orbital that it empties, in the distorted cell with that orbital filled, since r²SCAN would spread it out, and moves with the valence-band top from r²SCAN to HSE06.", "At a charge of −2, it has 2 Ti at 1.96 to 2.01 Å, and one O atom has moved 1.2 Å away from it. At a charge of 0, it has 1 O at 1.53 Å, and one O atom has moved 0.8 Å away from it. At a charge of −1 the defect has the localised hole. It is shared by two O, which close from 2.46 to 2.16 Å and hold 36% of its orbital each.", "These energies put the crystal 47 meV per atom above its competing phases of other formulas, so it is taken as level with them, which narrows the chemical potentials' range or fixes them. From its element at 0 K, whatever else that would form, it costs 1.10 eV less.", "At a charge of −1 the defect can capture an electron from the conduction-band bottom, which frees 3.05 eV. The atoms then move, by 2.7 amu^½ Å in mass-weighted distance, and give 1.23 eV to phonons, so the emission peaks at 1.81 eV. Of that relaxation, 0.33 eV is the correction for the cell's size, mostly for the ions' polarisation beyond it. The motion and its forces are only those within the cell. By the forces that set off that motion, the phonons' mean energy is 59 meV, and so the Huang–Rhys factor is 21. That makes the band 0.64 eV wide at half its height in the cold, and 0.70 eV at 300 K. The two states' parabolas cross 0.67 eV up, which is the classical barrier to capture without light. Any error in HSE06's gap passes into these energies. Stiff modes rule the phonons' mean energy, so the Huang–Rhys factor is a lower bound. The electron is taken from its band's edge, though by this method it first traps itself in this crystal, by 0.31 eV, which would lower the zero-phonon line by as much. In our tests in GaN, this method's emission peaks were 0.15 to 0.9 eV too low.", "No run was made at a positive charge, since the search stops where PBEsol shows no level of the defect's own for more holes, so such a state isn't ruled out.", "Whether the perfect crystal traps a hole as deeply isn't known.", "O₂ is taken as no richer than at 1000 K and 1 bar, and all else is at 0 K. With the Fermi level less than 2.13 eV below the conduction-band bottom its energy is below zero, so it would form until it had pushed the Fermi level back.", "The charge −1 is stable by only 0.01 eV, which is within this method's error, so it may not be stable at all. Only its likeliest places were calculated, so a lower one may have been missed. Only the nearest neighbours are listed, so longer bonds may be left out. In such a compound of Bi and Ti, HSE06's gap may be too wide as well as too narrow, and the levels' depths err with it. The edges' error also passes into the formation energies of charged states, and of those with a shallow or localised carrier.", "The remaining notes are on the crystal's structure and ground state.", "Another structure of this formula, one from the Materials Project in space group Pna2_1, lies 29 meV per atom below the crystal.", "Without spin–orbit coupling, a wide gap in r²SCAN of an oxide of Bi is typically within about 10% of the measured edge of absorption."]}, "run_times": {"this_property": ["Our DFT code, r²SCAN single point (11 atoms, 54 k-points): 7 s on 4 vCPUs (AMD EPYC).", "Our DFT code, HSE06 single point with band energies (11 atoms, 36 k-points, bands at 4 k-points): 45 s on 16 vCPUs (AMD EPYC).", "Our DFT code, r²SCAN single point with band energies (11 atoms, 128 k-points, bands at 4 k-points): 8 s on 4 vCPUs (AMD EPYC).", "Our DFT code, r²SCAN DFPT Γ-point phonons, permittivity and Born charges with their ground state (11 atoms, 54 k-points, further k-points of its own for the field's response): 20 s on 16 vCPUs (AMD EPYC).", "pydefect, finite-size charge corrections, 15 runs: 2 to 3 s each on 4 vCPUs (AMD EPYC), summing to 39 s.", "Its runs, timed or not, include those on the perfect crystal, and any on an element, but not those behind its hull of competing phases."]}}